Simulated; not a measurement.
{"material": "Fm-3m TiC(100) on I4/mcm Co₂B(110)", "family": "joints between two conductors", "design": {"substrate": "Co2B", "film": "TiC", "fit": 1}, "method": "One abrupt interface between two stoichiometric slabs in vacuum, at 0 K, with the film strained to the substrate. Indices are on the axes of each space group's standard setting. Each crystal was relaxed beforehand in r²SCAN+rVV10 in VASP. The learned potential PET-MAD ranked its faces and endings, and with D3 chose the arrangement, and but for magnetic metals and some other magnets set the film's thinning and inner displacements and each slab's far face, which DFT holds as they are. r²SCAN+rVV10 in our DFT code (PAW, 480 eV, dipole correction) relaxed up to 6 Å on each side of the interface, and the same atoms of each slab alone, for up to three pairs of endings. The values are those of the pair with the highest work of separation less the cost of its two cuts, which is the potential's less what the bare slabs gain in DFT.", "check_against_measurements": {"summary": "The works were compared with published values for 30 pairs. The 6 pairs of solid elements, whose values rest on estimated surface energies, were 0.27 J/m² off (root mean square), but the 24 of a metal on a carbide, nitride or boride, mostly measured as liquid drops and then raised by 28% (the median by which the solid metals' calculated surface energies exceed their liquids' measured surface tensions), were 1.3 J/m² too high on average, and their differences hardly beat predicting none (1.15 against 1.26 J/m²). The work functions of 41 faces, nearly all of elements, were 0.31 eV off, and 0.11 eV too low on average. Works between other compounds, and the distance, are unchecked. About a fifth of the library was added after this comparison: most of its magnets, ordered alloys and semimetals, every crystal of over 24 atoms, and those with Pr, Nd or a noble gas.", "properties": {"work of separation": {"bar": "missed, with an error in a change of 1.18 J/m², against a bar of 0.45 and 1.44 for predicting no change", "least_change_taken_as_resolved": "1.45 J/m²"}, "contact potential": {"bar": "missed, with an error in a change of 0.41 eV, against a bar of 0.30 and 0.82 for predicting no change", "least_change_taken_as_resolved": "0.45 eV"}}}, "warnings": ["Nothing tests how far the two crystals would react in time, or whether this interface could be grown. Other faces, endings or oxygen contents can give very different values."], "substrate": {"formula": "Co2B", "space_group": "I4/mcm", "lattice_lengths_A": [4.914, 4.914, 4.244], "face": "(110)", "cells_in_the_ending": 1, "outer_planes_before_relaxing": "Co₂, Co at 1.2 Å, B₂ at 1.7 Å, Co at 2.3 Å", "on_the_relaxed_bare_face": "each element's outermost atom lies at a depth of 0.0 Å for Co and 1.7 Å for B", "bare_work_function_eV": 4.82}, "film": {"formula": "TiC", "space_group": "Fm-3m", "lattice_lengths_A": [4.326, 4.326, 4.326], "face": "(100)", "cells_in_the_ending": 1, "outer_planes_before_relaxing": "TiC, TiC at 2.2 Å", "on_the_relaxed_bare_face": "each element's outermost atom lies at a depth of 0.0 Å for C and 0.1 Å for Ti", "note": "The lattice lengths are the unstrained crystal's, and the bare levels the strained film's.", "bare_work_function_eV": 4.58}, "fit": "5 cells of TiC(100) on 3 of Co₂B(110), with [001] along [001], in 44.2 Å² and 132 atoms; the film is strained by −1.9% and −3.6% in the plane and +1.5% along its normal", "values": {"work_of_separation_J_per_m2": 3.58, "shortest_distance_across_A": 1.99, "contact_potential_eV": -0.25}, "standard_errors": {}, "definitions": {"work_of_separation_J_per_m2": "The energy to part the interface into two relaxed slabs, with the film still strained.", "shortest_distance_across_A": "The shortest distance between an atom of the substrate and one of the film.", "contact_potential_eV": "The film's work function less the substrate's, on the bare faces that join."}, "search": ["the learned potential PET-MAD, with D3's dispersion, relaxed 32 placings of 2 pairs of endings, and has a work of separation of 3.57 J/m² for this one", "Co₂B ends, before relaxing and in one cell of its face, in Co₂, Co at 1.2 Å, B₂ at 1.7 Å, Co at 2.3 Å", "TiC ends, before relaxing and in one cell of its face, in TiC, TiC at 2.2 Å", "the potential has no spin, and was given Ni in place of Co", "in the search, ferromagnetic Co₂B kept its bulk's structure throughout"], "other_endings": ["in the same DFT with Co₂B ending in Co, B₂ at 0.6 Å, Co at 1.1 Å, Co₂ at 2.3 Å, which ranks 0.72 J/m² behind: contact potential +0.18 eV and work of separation 2.94 J/m², with a bare work function of 4.40 eV for Co₂B and C–B nearest across (its joined cell's furthest atom, of B, moved 0.44 Å)"], "bonding": "shortest distance across 1.99 Å (C–Co, the film's atom first); contacts within 1.17 times their covalent radii and 0.7 Å of both atoms' shortest: C–Co 18.1 per nm² at 1.99–2.19 Å, Ti–Co 24.9 per nm² at 2.43–3.23 Å", "structure": {"cell_A": [[2.212, 3.622, 0.0], [-10.002, 3.622, 0.0], [0.0, 0.0, 40.32]], "symbols": "Co B B Co Co Co Co B B Co Co Co Co B B Co Co Co Co B B Co Co Co Co B B Co Co Co Co B B Co Co Co Co B B Co Co Co Co B B Co Co Co Co B B Co Co Co Co B B Co Co Co Co B B Co Co Co Co B B Co Co Co Ti C Ti C Ti C Ti C Ti C Ti C Ti C Ti C Ti C Ti C Ti C Ti C Ti C Ti C Ti C Ti C Ti C Ti C Ti C Ti C Ti C Ti C Ti C Ti C Ti C Ti C Ti C Ti C Ti C Ti C", "substrate_atoms": 72, "positions_from_the_learned_potential_A": [[-6.31, 6.34, 7.38], [-6.48, 2.72, 7.94], [-5.38, 4.53, 7.94], [-3.34, 4.53, 8.51], [-7.31, 6.95, 9.68], [-5.31, 5.73, 9.68], [-3.34, 4.53, 10.85], [-5.38, 4.53, 11.42], [-6.48, 2.72, 11.42], [-6.31, 6.34, 11.99], [-4.34, 5.14, 13.16], [-2.34, 3.92, 13.16], [-6.31, 6.34, 14.33], [-6.48, 2.72, 14.89], [-5.38, 4.53, 14.89], [-3.34, 4.53, 15.46], [-7.31, 6.95, 16.63], [-5.31, 5.73, 16.63], [-3.34, 4.53, 17.8], [-5.38, 4.53, 18.37], [-6.48, 2.72, 18.37], [-6.31, 6.34, 18.93], [-4.34, 5.14, 20.11], [-2.34, 3.92, 20.11], [-0.38, 2.72, 7.38], [1.66, 2.72, 7.94], [0.55, 0.91, 7.94], [-7.41, 4.53, 8.51], [-1.38, 3.33, 9.68], [0.62, 2.11, 9.68], [-7.41, 4.53, 10.85], [0.55, 0.91, 11.42], [1.66, 2.72, 11.42], [-0.38, 2.72, 11.99], [-8.41, 5.14, 13.16], [-6.41, 3.92, 13.16], [-0.38, 2.72, 14.33], [1.66, 2.72, 14.89], [0.55, 0.91, 14.89], [-7.41, 4.53, 15.46], [-1.38, 3.33, 16.63], [0.62, 2.11, 16.63], [-7.41, 4.53, 17.8], [-9.45, 4.53, 18.37], [1.66, 2.72, 18.37], [-0.38, 2.72, 18.93], [-8.41, 5.14, 20.11], [-6.41, 3.92, 20.11], [-4.45, 2.72, 7.38], [-2.41, 2.72, 7.94], [-1.31, 4.53, 7.94], [-1.48, 0.91, 8.51], [-5.45, 3.33, 9.68], [-3.45, 2.11, 9.68], [-1.48, 0.91, 10.85], [-1.31, 4.53, 11.42], [-2.41, 2.72, 11.42], [-4.45, 2.72, 11.99], [-2.48, 1.52, 13.16], [-0.48, 0.3, 13.16], [-4.45, 2.72, 14.33], [-2.41, 2.72, 14.89], [-1.31, 4.53, 14.89], [-1.48, 0.91, 15.46], [-5.45, 3.33, 16.63], [-3.45, 2.11, 16.63], [-1.48, 0.91, 17.8], [-1.31, 4.53, 18.37], [-2.41, 2.72, 18.37], [-4.45, 2.72, 18.93], [-2.48, 1.52, 20.11], [-0.48, 0.3, 20.11], [-2.19, 5.04, 32.83], [-3.29, 3.23, 32.94], [-3.29, 3.23, 30.71], [-2.19, 5.04, 30.73], [-2.19, 5.04, 28.54], [-3.29, 3.23, 28.55], [-3.3, 3.22, 26.36], [-2.19, 5.03, 26.35], [-2.2, 5.0, 24.19], [-3.32, 3.2, 24.16], [-3.36, 3.15, 22.1], [-2.23, 4.96, 21.88], [-7.96, 3.6, 32.83], [-6.85, 5.41, 32.94], [-6.85, 5.41, 30.71], [-7.96, 3.59, 30.73], [-7.96, 3.6, 28.54], [-6.85, 5.4, 28.55], [-6.84, 5.42, 26.36], [-7.95, 3.61, 26.34], [-7.93, 3.65, 24.2], [-6.82, 5.45, 24.14], [-6.77, 5.54, 22.05], [-7.88, 3.73, 21.75], [-5.07, 4.32, 32.83], [-6.18, 2.51, 32.94], [-6.18, 2.51, 30.71], [-5.07, 4.32, 30.73], [-5.07, 4.32, 28.54], [-6.18, 2.51, 28.55], [-6.17, 2.51, 26.37], [-5.07, 4.32, 26.35], [-5.07, 4.35, 24.21], [-6.17, 2.53, 24.19], [-6.14, 2.55, 22.16], [-5.08, 4.35, 21.81], [-1.51, 2.15, 32.83], [-0.41, 3.96, 32.94], [-0.41, 3.96, 30.71], [-1.51, 2.15, 30.73], [-1.51, 2.15, 28.54], [-0.41, 3.96, 28.55], [-0.41, 3.95, 26.36], [-1.52, 2.14, 26.35], [-1.55, 2.11, 24.19], [-0.42, 3.92, 24.16], [-0.45, 3.86, 22.09], [-1.57, 2.06, 21.88], [1.37, 2.87, 32.83], [0.27, 1.06, 32.94], [0.27, 1.06, 30.71], [1.37, 2.87, 30.73], [1.37, 2.87, 28.54], [0.27, 1.06, 28.55], [0.27, 1.07, 26.37], [1.38, 2.87, 26.35], [1.39, 2.88, 24.21], [0.28, 1.07, 24.19], [0.28, 1.1, 22.16], [1.4, 2.88, 21.81]], "relaxed_positions_A": [[-6.31, 6.34, 7.38], [-6.48, 2.72, 7.94], [-5.38, 4.53, 7.94], [-3.34, 4.53, 8.51], [-7.31, 6.95, 9.68], [-5.31, 5.73, 9.68], [-3.34, 4.53, 10.85], [-5.38, 4.53, 11.42], [-6.48, 2.72, 11.42], [-6.31, 6.34, 11.99], [-4.34, 5.14, 13.16], [-2.34, 3.92, 13.16], [-6.31, 6.34, 14.33], [-6.48, 2.72, 14.89], [-5.38, 4.53, 14.89], [-3.34, 4.53, 15.46], [-7.31, 6.94, 16.64], [-5.31, 5.72, 16.64], [-3.32, 4.58, 17.79], [-5.44, 4.45, 18.32], [-6.46, 2.73, 18.37], [-6.33, 6.29, 18.95], [-4.47, 5.01, 20.01], [-2.22, 4.26, 20.1], [-0.38, 2.72, 7.38], [1.66, 2.72, 7.94], [0.55, 0.91, 7.94], [-7.41, 4.53, 8.51], [-1.38, 3.33, 9.68], [0.62, 2.11, 9.68], [-7.41, 4.53, 10.85], [0.55, 0.91, 11.42], [1.66, 2.72, 11.42], [-0.38, 2.72, 11.99], [-8.41, 5.14, 13.16], [-6.41, 3.92, 13.16], [-0.38, 2.72, 14.33], [1.66, 2.72, 14.89], [0.55, 0.91, 14.89], [-7.41, 4.53, 15.46], [-1.35, 3.36, 16.63], [0.62, 2.1, 16.62], [-7.44, 4.48, 17.79], [-9.44, 4.55, 18.38], [1.63, 2.63, 18.33], [-0.35, 2.78, 18.94], [-8.45, 5.02, 20.14], [-6.49, 3.82, 20.14], [-4.45, 2.72, 7.38], [-2.41, 2.72, 7.94], [-1.31, 4.53, 7.94], [-1.48, 0.91, 8.51], [-5.45, 3.33, 9.68], [-3.45, 2.11, 9.68], [-1.48, 0.91, 10.85], [-1.31, 4.53, 11.42], [-2.41, 2.72, 11.42], [-4.45, 2.72, 11.99], [-2.48, 1.52, 13.16], [-0.48, 0.3, 13.16], [-4.45, 2.72, 14.33], [-2.41, 2.72, 14.89], [-1.31, 4.53, 14.89], [-1.48, 0.91, 15.46], [-5.45, 3.32, 16.62], [-3.42, 2.15, 16.64], [-1.44, 0.95, 17.79], [-1.21, 4.62, 18.38], [-2.37, 2.84, 18.38], [-4.4, 2.76, 18.93], [-2.23, 1.77, 20.1], [-0.52, 0.12, 20.01], [-2.2, 5.03, 32.86], [-3.3, 3.22, 32.98], [-3.3, 3.22, 30.74], [-2.2, 5.03, 30.76], [-2.2, 5.03, 28.57], [-3.3, 3.22, 28.58], [-3.31, 3.21, 26.4], [-2.2, 5.02, 26.38], [-2.21, 4.99, 24.23], [-3.33, 3.19, 24.19], [-3.37, 3.14, 22.08], [-2.24, 4.95, 21.96], [-7.97, 3.58, 32.86], [-6.86, 5.39, 32.98], [-6.86, 5.39, 30.74], [-7.97, 3.58, 30.76], [-7.97, 3.58, 28.57], [-6.86, 5.39, 28.58], [-6.86, 5.4, 26.41], [-7.96, 3.59, 26.38], [-7.95, 3.61, 24.26], [-6.85, 5.42, 24.17], [-6.79, 5.51, 22.05], [-7.9, 3.69, 21.75], [-5.08, 4.3, 32.86], [-6.19, 2.49, 32.98], [-6.19, 2.49, 30.74], [-5.08, 4.3, 30.76], [-5.09, 4.3, 28.57], [-6.19, 2.49, 28.58], [-6.19, 2.49, 26.41], [-5.08, 4.3, 26.38], [-5.09, 4.31, 24.27], [-6.19, 2.5, 24.21], [-6.16, 2.49, 22.15], [-5.1, 4.3, 21.77], [-1.53, 2.13, 32.86], [-0.42, 3.94, 32.98], [-0.42, 3.94, 30.74], [-1.53, 2.13, 30.76], [-1.53, 2.13, 28.57], [-0.42, 3.94, 28.58], [-0.43, 3.94, 26.4], [-1.53, 2.12, 26.38], [-1.55, 2.11, 24.23], [-0.43, 3.91, 24.19], [-0.46, 3.85, 22.07], [-1.58, 2.06, 21.95], [1.36, 2.85, 32.86], [0.25, 1.04, 32.98], [0.25, 1.04, 30.74], [1.36, 2.85, 30.76], [1.36, 2.85, 28.57], [0.25, 1.04, 28.58], [0.25, 1.05, 26.41], [1.36, 2.85, 26.38], [1.37, 2.86, 24.26], [0.26, 1.05, 24.21], [0.23, 1.07, 22.15], [1.36, 2.84, 21.77]], "largest_force_eV_per_A": 0.037}, "run_times": ["structure search with the learned potential PET-MAD and D3 (132 atoms): 171 s on 16 vCPUs (AMD EPYC).", "r²SCAN+rVV10 relaxation of a slab in our DFT code, 5 runs (60 to 132 atoms): 86 to 3,499 s each on 16 vCPUs (AMD EPYC, Intel Xeon).", "r²SCAN+rVV10 single point of a slab in our DFT code, 2 runs (132 atoms): 1,110 to 1,477 s each on 60 vCPUs (Intel Xeon).", "r²SCAN+rVV10 single point of a slab in our DFT code, 3 runs (60 to 72 atoms): 55 to 538 s each on 16 vCPUs (AMD EPYC, Intel Xeon)."]}